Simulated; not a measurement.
{"formula": "C6H4CuN5", "space_group": "P-1", "property": "lattice thermal conductivity", "of": {"temperature_K": 300}, "method": {"name": "the phonons' Boltzmann equation with three-phonon, four-phonon and isotope scattering, and wave-like tunnelling between branches, on forces from r²SCAN+rVV10", "program": "The DFT code, phono3py 4.13 and FourPhonon 1.3, with our own scripts for the force constants", "known_error": "Our test against measurement left out runs that failed such a check."}, "notes": ["Wavevectors q are in the reciprocal axes of the conventional cell.", "The remaining notes are on the crystal's structure and ground state.", "The gap in r²SCAN+rVV10 is typically 20 to 30% too narrow, by our tests."], "caution": "Some of these results are doubtful; see the notes after them.", "values": {"conductivity_W_per_m_K": null}, "structure": {"cell": {"a": 5.751, "b": 7.613, "c": 7.973, "alpha": 69.9, "beta": 76.37, "gamma": 84.86}, "sites": [["Cu", "2i", 0.2261, 0.3663, 0.1181], ["C", "2i", 0.0476, 0.0711, 0.6925], ["C", "2i", 0.1393, 0.6389, 0.5525], ["C", "2i", 0.1613, 0.9103, 0.806], ["C", "2i", 0.1756, 0.1623, 0.515], ["C", "2i", 0.1838, 0.8676, 0.2534], ["C", "2i", 0.2767, 0.7186, 0.3782], ["N", "2i", 0.0575, 0.7464, 0.9158], ["N", "2i", 0.0844, 0.302, 0.3933], ["N", "2i", 0.2382, 0.6358, 0.9742], ["N", "2i", 0.3962, 0.9031, 0.796], ["N", "2i", 0.4408, 0.7314, 0.9016], ["H", "2i", 0.2063, 0.5242, 0.6554], ["H", "2i", 0.2895, 0.9358, 0.1178], ["H", "2i", 0.3541, 0.1151, 0.4669], ["H", "2i", 0.4556, 0.6665, 0.3396]], "relaxed_in": "r²SCAN+rVV10", "starting_structure": "a measured one from the Crystallography Open Database"}, "ground_state": {"method": "r²SCAN+rVV10", "program": "dft", "energy_above_hull_meV_per_atom": 272, "magnetic_order": "none"}, "notes_on_the_results": {"notes": ["The conductivity isn't settled, since much of the heat would pass by tunnelling between modes, which this method overestimates in a crystal of weakly bound layers, chains or molecules.", "The solution itself came to 1.72 W/(m K), as a mean over directions. That and the figures below may be far off, and count as no values. The force constants were fitted to the forces in 142 randomly displaced supercells, with Born charges found by perturbation theory with r²SCAN.", "By direction, the solution came to 2.27 W/(m K) along a, 0.98 along b and 1.29 along c, and its principal values are 0.61, 2.10 and 2.44. The lowest lies 29° from b. The lowest isn't settled, since much of it is tunnelling between modes, which this method overestimates across weakly bound layers or chains.", "The heat capacity is 1.70 MJ/(m³ K). In displacements as large as classical thermal motion's, the cubic forces are 11% of the harmonic ones. The strongest bonds set that figure, which says little of a loosely held atom. Over all the modes, most of which carry little heat, the phonons' widths are on average 5.8% of their frequencies, and would be 2.2% without four-phonon scattering. Four-phonon collisions make 25% of the scattering of those that carry the heat.", "Half of the heat is carried by phonons below 46 cm⁻¹, and nine tenths below 100, in a spectrum that reaches 3211 and whose widest gap runs from 1617 to 3138. Half is carried by free paths of over 15 nm, in modes that hold 0.84% of the heat capacity. Half is carried by phonons that are faster than 2.2 km/s, and half by those that live longer than 5.3 ps. These medians follow whichever modes still carry the heat, so more scattering can raise them.", "By frequency, in steps of 20 cm⁻¹ from zero, the shares of the heat are 9, 29, 34, 11, 7, 2, 2 and 2%, with 4% above 160. By branch, counted from the lowest at each wavevector, the first 6 carry 21, 31, 28, 6, 3 and 2%, and the other 90 together 9%.", "These are the 8 modes with the largest shares of the heat on this mesh of 175 wavevectors, each with its number of equivalent wavevectors, its frequency, speed and lifetime, and their joint share: branch 2 at q = (0, 0, 1/5), ×2, 22 cm⁻¹, 2.7 km/s, 28 ps, 5.6%; branch 2 at q = (1/7, 0, 0), ×2, 25 cm⁻¹, 2.8 km/s, 26 ps, 5.4%; branch 3 at q = (1/7, 0, 0), ×2, 47 cm⁻¹, 4.5 km/s, 5.2 ps, 2.7%; branch 1 at q = (0, 1/5, 0), ×2, 17 cm⁻¹, 2.0 km/s, 22 ps, 2.6%; branch 3 at q = (0, 1/5, 0), ×2, 40 cm⁻¹, 3.4 km/s, 7.8 ps, 2.5%; branch 3 at q = (1/7, 0, 1/5), ×2, 53 cm⁻¹, 4.0 km/s, 6.0 ps, 2.5%; branch 2 at q = (0, 1/5, 1/5), ×2, 18 cm⁻¹, 2.3 km/s, 16 ps, 2.4%; branch 3 at q = (0, 0, 1/5), ×2, 46 cm⁻¹, 4.1 km/s, 5.2 ps, 2.3%. The modes nearest Γ also stand for the longer waves that the mesh misses, so their shares, and those of the lowest frequencies, depend on the mesh. The four-phonon rates are sampled at random, so the lifetime and share of a mode that is scattered mostly that way can be far off.", "It would be 30% higher without four-phonon scattering, the same with one isotope of each element, and the same by relaxation times, which treat every collision as resisting the flow. Tunnelling between modes gives 42% of it, or 0.73 W/(m K), which is left out of the shares of the heat above. Our own correction for the longest sound waves, which phono3py's mesh samples poorly, gives 12% of the conductivity. In grains of 100 nm, whose walls scatter every phonon, it is 1.53 W/(m K), or 89% as much. That includes 0.73 W/(m K) of tunnelling, which was calculated again with the walls' scattering added to the modes' widths. Of the heat in those grains, tunnelling aside, half is carried below 47 cm⁻¹ and nine tenths below 117, and the lowest three branches carry 76%. Tunnelling isn't calculated again for the mean values without four-phonon scattering and with one isotope of each element, but is held at 0.73 W/(m K).", "By the fitted force constants, the lowest optical mode at Γ is 69 cm⁻¹, with 58% of its kinetic energy on Cu, 20% on C and 20% on N; and the lowest mode of the waves that double the cell, at q = (0, 1/2, 1/2), is 25 cm⁻¹, with 34% of its kinetic energy on N, 34% on Cu and 31% on C. Under 40 cm⁻¹ the fit can be off by tens of cm⁻¹, and can hide a weak instability. A mode can be low because its atoms are heavy, so these shares needn't show which atom is held most loosely.", "At 300 K its phonons are strongly damped. Heat then also shifts their frequencies, which is left out, and can change the value by a third or more. The widths and the four-phonon share may be too high, and the conductivity too low, since the crystal has stiff bonds, with phonons up to 3211 cm⁻¹, and where such bonds swing, as in a molecular ion, this method can overstate four-phonon scattering. Hydrogen's zero-point motion is large, and its effect on the force constants is left out. In our test, r²SCAN gave LiH 1.5 times its measured conductivity, and NaH 3 times a pressed pellet's.", "In its harmonic spectrum, by frozen waves, a mode at Γ or on the zone's boundary is too soft, beside the calculation's noise, to be sure of its frequency or that it's real.", "The remaining notes are on the crystal's structure and ground state.", "Its volume ends 6% smaller than in the measured structure from which it began. The calculation leaves out thermal and zero-point expansion."]}, "run_times": {"this_property": ["Drawing of randomly displaced supercells: 8 s on 4 vCPUs (Intel Xeon).", "r²SCAN+rVV10 single point, 146 runs: from 4 s (96 atoms, 6 k-points) to 46 s (160 atoms, 6 k-points) on 16 vCPUs, summing to 49 min.", "r²SCAN DFPT permittivity and Born charges with their ground state (32 atoms, 48 k-points, further k-points of its own for the field's response): 36 s on 16 vCPUs (Intel Xeon).", "phono3py and FourPhonon, phonon Boltzmann transport with three-phonon scattering and randomly sampled four-phonon processes, after a fit of force constants to given forces (32 atoms, 175 three-phonon q-points): 25 min on 32 vCPUs (AMD EPYC).", "Together these used 27 vCPU-hours."]}}